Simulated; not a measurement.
{"formula": "HfS2", "space_group": "P-3m1", "property": "point defect", "of": {"defect": "interstitial S"}, "method": {"name": "DD-RSH-CAM supercell at one k-point, with the atoms held where r²SCAN+rVV10 left them after a search in PBEsol, and corrected for its size", "program": "VASP 6.6.1, with our DFT code for the band gap and the permittivities, and pydefect 0.10.1 for the correction", "known_error": "This sort of defect wasn't checked systematically, but donors' levels deeper than 0.1 eV were 0.4 eV from measured ones on average, and anion vacancies' 0.2 eV."}, "notes": ["Charges from +2 to −2 were calculated, in a supercell of 54 atoms whose images lie 10.9 Å apart. There, at one mean-value k-point, away from Γ, VASP relaxed 19 defect structures with PBEsol, and then, with r²SCAN+rVV10, the best at each charge that the defect held. A relaxation stops, often at its first step in the second functional, once it is predicted to gain under 4 meV more in the first or 8 meV in the second, and that gain is counted. One that runs out of steps may have up to 50 meV left. The size correction (after Kumagai and Oba) uses a static permittivity of 5 to 36 by axis.", "Only the nearest neighbours are listed, so longer bonds may be left out.", "The remaining notes are on the crystal's structure and ground state.", "A crystal with this formula and space group has been made, but this one began from another, predicted structure, and needn't have the same arrangement of atoms.", "The gap in r²SCAN+rVV10 is typically 20 to 30% too narrow, by our tests."], "caution": "Some of these results are doubtful; see the notes after them.", "values": {"host_band_gap_eV": 2.08, "stable_charges": [2, 0, -2], "transition_levels": [{"charges": "+2/0", "above_valence_band_eV": 0.52, "below_conduction_band_eV": 1.56}, {"charges": "0/-2", "above_valence_band_eV": 2.01, "below_conduction_band_eV": 0.07}]}, "structure": {"cell": {"a": 3.63, "c": 5.88}, "sites": [["Hf", "1a", 0, 0, 0], ["S", "2d", "1/3", "2/3", 0.2446]], "relaxed_in": "r²SCAN+rVV10", "starting_structure": "a guess, made by putting other elements into another crystal's structure, and relaxing or resizing it with learned potentials"}, "ground_state": {"method": "r²SCAN+rVV10", "program": "our DFT code", "energy_above_hull_meV_per_atom": 0, "magnetic_order": "none"}, "notes_on_the_results": {"notes": ["VASP then ran DD-RSH-CAM on five of the defect's structures and on the perfect cell, with the atoms held. Those are the states that were stable in r²SCAN or might become so, and the hybrid hasn't tested any other charge. The valence-band top is the perfect cell's highest level, moved by r²SCAN's step from its k-point to the true top, and the gap of 2.1 eV is DD-RSH-CAM's by our DFT code. These values leave out spin–orbit coupling, which hardly changes the ground state's gap. DD-RSH-CAM's share of exact exchange falls from 100% at short range to 13% at long range, which is the inverse of the crystal's electronic permittivity, and is half way between at 0.4 Å. Where a band edge is made of d levels whose shell isn't full, DD-RSH-CAM's gap can be far too wide: by 1 to 3 eV in the monoxides from MnO to NiO (Liu et al., 2020, J. Phys.: Condens. Matter 32, 015502). In our tests it is 0.7 eV too wide in TiO₂, whose shell is empty, and in LiCoO₂, whose cobalt has no moment, it is 6.5 eV where HSE06 gives 4.2.", "As the Fermi level rises through the gap, the defect's charge goes from +2 to 0, then −2. (+2/0) lies 0.52 eV above the valence-band top and 1.56 eV below the conduction-band bottom. It takes more than one electron at once (negative U), and there the charge +1 lies 0.46 eV higher. (0/−2) lies 2.01 eV above the valence-band top and 0.07 eV below the conduction-band bottom. It takes more than one electron at once (negative U), and there the charge −1 lies 0.76 eV higher.", "Counting from the valence-band top, the study from r²SCAN+rVV10's energies, in HSE06's gap of 1.9 eV, has (+2/0) at 0.39 eV; (0/−2) at 1.82 eV. That puts (+2/0) 1.47 eV and (0/−2) 0.03 eV below HSE06's conduction-band bottom.", "At a charge of −2, it has 2 Hf at 2.40 Å and 6 S at 2.85 to 2.90 Å. At a charge of 0, it has 1 S at 2.08 Å and 1 Hf at 2.50 Å, and one S atom has moved 1.1 Å away from it. At a charge of +2, it has 2 S at 2.03 to 2.16 Å.", "At a charge of +2 at least one starting structure didn't settle, or rearranged the whole cell, and is left out. That near the conduction-band bottom, and at so high a charge, (0/−2) may not lie in the gap at all, given the error of the correction for the cell's size.", "The remaining notes are on the crystal's structure and ground state.", "The crystal's relaxation began in space group P-3m1 with 9 atoms in the primitive cell, and ended within 0.03 Å of a smaller cell in that group.", "Only estimates put some other structures of this formula higher, so one may still be lower. They rest on stored DFT results in our DFT code's r²SCAN, shifted by a fit to the scale of our DFT code's r²SCAN+rVV10. Only the shift depends on structures that a learned potential relaxed."]}, "run_times": {"this_property": ["Our DFT code, r²SCAN DFPT permittivity and Born charges with their ground state (3 atoms, 288 k-points, further k-points of its own for the field's response): 17 s on 4 vCPUs (AMD EPYC).", "Our DFT code, RPA@r²SCAN dielectric matrix at one q-point with its ground state (3 atoms, 9 k-points, 602 empty bands, 150 eV screening cutoff): 5 s on 4 vCPUs (AMD EPYC).", "Our DFT code, DD-RSH-CAM single point (3 atoms, 288 k-points): 20 s on 16 vCPUs (AMD EPYC).", "Our DFT code, DD-RSH-CAM's screened stand-in single point with band energies (3 atoms, 288 k-points, bands at 5 k-points): 48 s on 16 vCPUs (AMD EPYC).", "Our DFT code, r²SCAN single point, 2 runs (3 atoms): 4 s (196 k-points) and 5 s (700 k-points) on 4 vCPUs (AMD EPYC).", "Our DFT code, r²SCAN single point with band energies, 3 runs (3 atoms): from 6 s (196 k-points, bands at 119 k-points) to 6 s (320 k-points, bands at 4 k-points) on 4 vCPUs (AMD EPYC), summing to 18 s.", "Our DFT code, HSE06 single point with band energies (3 atoms, 288 k-points, bands at 4 k-points): 49 s on 16 vCPUs (Intel Xeon).", "Our DFT code, r²SCAN DFPT Γ-point phonons, permittivity and Born charges with their ground state (3 atoms, 288 k-points, further k-points of its own for the field's response): 27 s on 4 vCPUs (AMD EPYC).", "pydefect, finite-size charge corrections, 21 runs: 2 to 4 s each on 4 vCPUs, summing to 49 s.", "Its runs, timed or not, include those on the perfect crystal, and the semilocal search for the defect's structures."]}}